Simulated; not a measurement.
{"formula": "Y4Zn5Ge6", "space_group": "Cmc2_1", "property": "band gap", "method": {"name": "HSE06, without phonons or spin–orbit coupling", "program": "dft", "known_error": "In our tests HSE06 closed several narrow gaps, of up to 0.3 eV, and an optical one of 0.75 eV. A zero can also be false where the real crystal has a lower symmetry."}, "caution": "The crystal's structure or ground state is in some doubt; see the notes after the results.", "structure": {"cell": {"a": 4.215, "b": 18.499, "c": 15.298}, "sites": [["Y", "4a", 0, 0.0173, 0], ["Y", "4a", 0, 0.0318, 0.2618], ["Y", "4a", 0, 0.1693, 0.8037], ["Y", "4a", 0, 0.1762, 0.4448], ["Zn", "4a", 0, 0.1509, 0.1267], ["Zn", "4a", 0, 0.2996, 0.1249], ["Zn", "4a", 0, 0.3456, 0.7715], ["Zn", "4a", 0, 0.3506, 0.4808], ["Zn", "4a", 0, 0.4339, 0.1832], ["Ge", "4a", 0, 0.114, 0.6181], ["Ge", "4a", 0, 0.2213, 0.9879], ["Ge", "4a", 0, 0.2258, 0.2636], ["Ge", "4a", 0, 0.4315, 0.9036], ["Ge", "4a", 0, 0.4331, 0.6287], ["Ge", "4a", 0, 0.4398, 0.3535]], "relaxed_in": "r²SCAN", "starting_structure": "a calculated one from the Materials Project"}, "values": {"band_gap_eV": 0.0}, "ground_state": {"method": "r²SCAN", "program": "dft", "energy_above_hull_meV_per_atom": 0, "band_gap_eV": 0.0, "magnetic_order": "none"}, "notes_on_the_results": {"notes": ["The valence and conduction bands overlap, by at least 0.14 eV.", "The remaining notes are on the crystal's structure and ground state.", "The ground state's bands, in r²SCAN, touch or overlap only slightly, and that functional can close a real gap."]}, "run_times": {"this_property": ["HSE06 single point with band energies (30 atoms, 24 k-points, bands at 9 k-points): 9.2 min on 32 vCPUs (AMD EPYC)."]}}